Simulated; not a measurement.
{"formula": "Sc5RuAl2", "space_group": "Pbam", "property": "relaxed structure and formation energy", "method": {"name": "r²SCAN", "program": "dft", "known_error": "On alloys and other crystals with few anions or none in our tests, it missed measured formation enthalpies by 0.05 eV per atom and volumes by 1.5% on average. Its competing phases and elements may have used any of our builds. Put on one zero, their energies agreed within 0.13 meV per atom in nine of ten, but about one magnetic run in fifty ended in another state."}, "notes": ["A learned potential took the relaxation's first steps, and DFT finished it. No distortion of lower symmetry was looked for, except any that an order of spins or orbitals brings, so the crystal may be unstable against one.", "The hull is built from a list of measured and predicted phases of these elements, in the same method. Most of those were relaxed by a learned potential and then loosely by DFT, which in a few left the potential's cell as it was.", "In our tests the cohesive energies of 22 transition metals missed by 0.4 eV per atom on average, and a compound carries its elements' errors in proportion.", "The states at the Fermi level are averaged over about 0.1 eV.", "A label such as Sc1 counts that element's sites, in the structure's order.", "The formation energy is relative to hcp Sc (ferromagnetic in r²SCAN, unlike the real metal; the moments lower that metal by about 40 meV per Sc atom), hcp Ru and fcc Al.", "Our list of phases has no other structure of this formula, so none was compared."], "values": {"formation_energy_eV_per_atom": -0.425, "energy_above_hull_meV_per_atom": 37, "cohesive_energy_eV_per_atom": 4.63, "band_gap_eV": 0.0, "states_at_fermi_level_per_eV_per_atom": 0.66, "unenhanced_sommerfeld_coefficient_mJ_per_K2_per_mol_of_atoms": 1.55, "density_g_per_cm3": 3.93, "volume_Å3_per_atom": 20.06, "magnetic_order": "none", "dimensions_of_bonding": 3, "is_polar": false, "nearest_neighbours_Å": {"Sc–Ru": 2.63, "Sc–Al": 2.88}, "neighbours": {"Sc1": "4 Al at 2.95 Å, 2 Ru at 3.02 Å and 8 Sc (2 at 3.28, 4 at 3.30 and 2 at 3.43 Å)", "Sc2": "1 Ru at 2.63 Å, 4 Al (2 at 2.88 and 2 at 3.22 Å) and 8 Sc at 3.09 to 3.43 Å", "Sc3": "2 Ru at 2.79 Å, 4 Al at 2.92 to 3.16 Å and 7 Sc at 3.11 to 3.34 Å", "Ru": "8 Sc (2 at 2.63, 4 at 2.79 and 2 at 3.02 Å) [cube]", "Al": "10 Sc at 2.88 to 3.22 Å"}, "shortest_distances_of_other_pairs_Å": {"Ru–Al": 3.54, "Al–Al": 3.66}, "lowest_mixture_of_other_formulas": [{"formula": "Sc2Al", "space_group": "P6_3/mmc", "share_of_atoms": 0.562, "formation_energy_eV_per_atom": -0.376, "structure_is_from": "the Materials Project"}, {"formula": "Sc2RuAl", "space_group": "P4/mmm", "share_of_atoms": 0.25, "formation_energy_eV_per_atom": -0.622, "structure_is_by_analogy": true}, {"formula": "Sc2Ru", "space_group": "I4/mmm", "share_of_atoms": 0.188, "formation_energy_eV_per_atom": -0.506, "structure_is_from": "OQMD"}], "energy_above_that_mixture_meV_per_atom": 37}, "structure": {"cell": {"a": 6.031, "b": 11.475, "c": 4.639}, "sites": [["Sc", "2a", 0, 0, 0], ["Sc", "4g", 0.1168, 0.2789, 0], ["Sc", "4h", 0.1642, 0.6045, 0.5], ["Ru", "2c", 0, 0.5, 0], ["Al", "4h", 0.1443, 0.8599, 0.5]], "relaxed_in": "r²SCAN", "before_relaxation": {"source": "a calculated one from the Alexandria database", "space_group": "Pbam", "cell": {"a": 6.029, "b": 11.506, "c": 4.64}, "sites": [["Sc", "2a", 0, 0, 0], ["Sc", "4g", 0.1164, 0.2782, 0], ["Sc", "4h", 0.165, 0.6047, 0.5], ["Ru", "2c", 0, 0.5, 0], ["Al", "4h", 0.1442, 0.8598, 0.5]]}}, "notes_on_the_results": {"notes": ["No lower state came from starting with parallel or opposed spins."]}, "run_times": {"relaxation_and_ground_state": ["The learned potential PET-MAD, first guess at the structure, which DFT may not use (16 atoms): 14 s on 4 vCPUs (Intel Xeon).", "r²SCAN single point, 2 runs (16 atoms): 15 s (96 k-points, light settings) and 18 s (36 k-points, spin-polarised) on 4 vCPUs (AMD EPYC).", "r²SCAN single point, 11 runs (16 atoms): from 10 s to 22 s (both of those: 96 k-points, spin-polarised, light settings) on 16 vCPUs, summing to 2.3 min.", "r²SCAN relaxation (16 atoms, 120 k-points, 6 steps): 15 s on 16 vCPUs (AMD EPYC).", "r²SCAN single point with band energies (16 atoms, 150 k-points, bands at 130 k-points): 18 s on 16 vCPUs (AMD EPYC).", "Together these used 49 vCPU-minutes."]}}